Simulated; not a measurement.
{"formula": "SrRhPF", "space_group": "P4/nmm", "property": "magnetic ground state among collinear orders", "method": {"name": "r²SCAN", "program": "dft", "known_error": "On metals with no moment on V to Ni or in an f shell in our tests, it told rightly whether a magnet has a net moment or is an antiferromagnet in 4 of 7, gave moments to 7 of 18 that have no magnetic order, and made weak magnets' moments several times too large. Its competing phases and elements may have used any of our builds. Put on one zero, their energies agreed within 0.13 meV per atom in nine of ten, but about one magnetic run in fifty ended in another state."}, "notes": ["The moments are spins alone, and a site's is that within a sphere whose radius is about 0.4 of its atom's shortest bond.", "The polarisation is averaged over about 0.1 eV."], "caution": "Some of these results are doubtful; see the notes after them.", "values": {"magnetic_order": "ferromagnetic", "kind_of_order_is_decided_in_this_method": false, "net_moment_μB_per_formula_unit": 0.36, "magnetisation_T": 0.061, "site_moments_μB": {"Rh": 0.29}, "spin_polarisation_at_fermi_level_percent": 32, "list_of_orders": [{"order": "spins opposed in all of the Rh–Rh pairs at 8.61 Å", "energy_meV_per_magnetic_atom": 0.0}, {"order": "parallel spins", "energy_meV_per_magnetic_atom": 0}, {"order": "spins opposed in half of the Rh–Rh pairs at 8.61 Å", "energy_meV_per_magnetic_atom": 0.0}, {"order": "no moments", "energy_meV_per_magnetic_atom": 15.8}]}, "structure": {"origin_choice": 2, "cell": {"a": 4.033, "c": 8.614}, "sites": [["Sr", "2c", 0.25, 0.25, 0.3354], ["Rh", "2a", 0.75, 0.25, 0], ["P", "2c", 0.25, 0.25, 0.8598], ["F", "2b", 0.75, 0.25, 0.5]], "relaxed_in": "r²SCAN", "starting_structure": "a calculated one from the Alexandria database"}, "ground_state": {"method": "r²SCAN", "program": "dft", "energy_above_hull_meV_per_atom": 7}, "notes_on_the_results": {"notes": ["By their coarse meshes of k-points, the list's energies can be several meV off.", "The magnetic order is undecided, since the lowest states are too close to rank with confidence. One of them has opposed spins and no net moment, and the values are for another. DFT often gives a metal weak moments that the real one lacks, so this one's may not be real.", "This is the lowest state found from 11 collinear starts. The list's distances and energies, per Rh, are from rougher runs with fewer k-points, on the structure relaxed from parallel spins. With the full k-points, and relaxed only where that promised a gain, the best other state lies within 0.1 meV per Rh of it."]}}